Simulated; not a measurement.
{"formula": "MgNi15Sn4", "space_group": "P4/mmm", "property": "magnetic ground state among collinear orders", "method": {"name": "r²SCAN", "program": "dft", "known_error": "On metals of V to Ni other than oxides and halides in our tests, it told rightly whether a magnet has a net moment or is an antiferromagnet in 82 of 96, made strong magnets' net moments 14% too large on average, and gave moments to 13 of 22 that have no magnetic order. Its competing phases and elements may have used any of our builds. Put on one zero, their energies agreed within 0.13 meV per atom in nine of ten, but about one magnetic run in fifty ended in another state."}, "notes": ["The moments are spins alone, and a site's is that within a sphere whose radius is about 0.4 of its atom's shortest bond.", "A label such as Ni1 counts that element's sites, in the structure's order.", "The values with spin–orbit coupling rest on a further run, with no atom moved and the spins started along c. All the others leave it out.", "Moments that are too large can reverse the polarisation's sign, as they do in iron.", "In our tests r²SCAN made most magnetic metals' net moments too large, a few by over half. A weak moment can be several times too large, and even a large one may not be real."], "caution": "Some of these results are doubtful; see the notes after them.", "structure": {"cell": {"a": 3.681, "c": 18.296}, "sites": [["Mg", "1a", 0, 0, 0], ["Ni", "1c", 0.5, 0.5, 0], ["Ni", "2e", 0, 0.5, 0.5], ["Ni", "2h", 0.5, 0.5, 0.1985], ["Ni", "2h", 0.5, 0.5, 0.3991], ["Ni", "4i", 0, 0.5, 0.0963], ["Ni", "4i", 0, 0.5, 0.2978], ["Sn", "2g", 0, 0, 0.1962], ["Sn", "2g", 0, 0, 0.3989]], "relaxed_in": "r²SCAN", "starting_structure": "a calculated one from the Alexandria database"}, "values": {"magnetic_order": "ferromagnetic", "kind_of_order_is_decided_in_this_method": false, "net_moment_μB_per_formula_unit": 2.31, "magnetisation_T": 0.11, "site_moments_μB": {"Ni1": 0.59, "Ni2": 0.04, "Ni3": 0.14, "Ni4": 0.04, "Ni5": 0.37, "Ni6": 0.08}, "spin_polarisation_at_fermi_level_percent": -63, "with_spin_orbit": {"sizes_of_spin_moments_μB": {"Ni": {"from": 0.04, "to": 0.59}}, "net_spin_moment_μB_per_formula_unit": 2.34}, "without_it_on_the_same_k_points": {"sizes_of_spin_moments_μB": {"Ni": {"from": 0.04, "to": 0.59}}, "net_spin_moment_μB_per_formula_unit": 2.36}, "list_of_orders": [{"order": "parallel spins", "energy_meV_per_magnetic_atom": 0}, {"order": "spins opposed in none of the Ni1–Ni1 pairs at 3.68 Å and all of the Ni5–Ni5 pairs at 14.77 Å", "energy_meV_per_magnetic_atom": 0.6}, {"order": "spins opposed in half of the Ni1–Ni1 pairs at 3.68 Å and none of the Ni5–Ni5 pairs at 14.77 Å (0.2 μB on only 3/5 of the Ni)", "energy_meV_per_magnetic_atom": 33}]}, "ground_state": {"method": "r²SCAN", "program": "dft", "energy_above_hull_meV_per_atom": 26}, "notes_on_the_results": {"notes": ["By their coarse meshes of k-points, the list's energies can be several meV off.", "The polarisation is averaged over about 0.1 eV, and is negative since it favours the minority spin.", "The magnetic order is undecided, since the lowest states are too close to rank with confidence. One of them has opposed spins and no net moment, and the values are for another.", "This is the lowest state found from 16 collinear starts. The list's distances and energies, per magnetic atom, are from rougher runs with fewer k-points, on the structure relaxed from parallel spins. With the full k-points, and relaxed only where that promised a gain, the best other state lies 0.5 meV per magnetic atom higher. The list leaves out the state without moments, which lies at +35. The atoms that count as magnetic here are 1/3 of the Ni."]}}